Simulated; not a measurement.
{"formula": "La2Pd2Te", "space_group": "P4/mbm", "property": "optical response and colour of a metal", "method": {"name": "r²SCAN+rVV10", "program": "dft", "known_error": "In our tests on 21 metals, its reflectance near 633 nm missed the measured one by 4 percentage points in the median, but by 19 to 28 in copper, TiN and AuAl₂, and in an earlier test by 38 in VN."}, "notes": ["The spectrum is that of independent particles, without local fields or spin–orbit coupling. The free electrons' damping isn't calculated, but taken as 0.1 eV. The transitions between bands are smeared by 0.1 eV, and their lifetimes, which would smooth peaks and dips, are left out.", "A reflectance is a flat surface's at normal incidence, and the colour is that of its mirror reflection in daylight. They and ε are means over polarisations. The film is free-standing and has that mean ε, and the sunlight is AM1.5G. The sphere is far smaller than the wavelength, and a value for a range is a mean over photon energy. The dip is the lowest clear local minimum from 390 to 750 nm, and its place is only rough.", "r²SCAN+rVV10 misplaces the f levels of La, so the transitions from or to them are unreliable.", "The lowest plasmon is taken as the first energy at which ε₁ rises through zero with an ε₂ under 2, or under 5 if that zero is sharp. The strongest peak of energy loss can lie far higher. Over 8 eV ε₁ often grazes zero, so the plasmon can be many eV wide, and another zero could have counted. Its energy hasn't been tested against measurement."], "values": {"unscreened_plasma_energy_of_free_electrons_eV": 3.0, "least_unscreened_plasma_energy_over_polarisations_eV": 2.72, "polarisation_of_plasmon_and_onset": "across c", "lowest_plasmon_eV": 11.76, "interband_onset_eV": null, "reflectance_percent": {"450 nm": 42, "550 nm": 44, "633 nm": 50, "650 nm": 50}, "permittivity_at_633_nm": {"ε1": 1.5, "ε2": 17}, "dip_in_reflectance": {"wavelength_nm": 510, "reflectance_percent": 40}, "interband_ε2": {"0.5 eV": 23, "0.75 eV": 25, "1 eV": 30, "1.25 eV": 37, "1.5 eV": 18, "2 eV": 16, "3 eV": 12, "5 eV": 9.6}, "colour_CIELAB": {"L*": 73, "a*": 5, "b*": 4, "C*": 6}, "sunlight_absorbed_by_an_opaque_piece_percent": 49, "daylight_through_a_10_nm_film_percent": 34, "width_of_hyperbolic_range_eV": 0.0, "absorption_of_a_small_sphere_in_water_um2_per_um3": {"400 to 700 nm": 16, "700 to 1350 nm": 5.5}, "mean_interband_ε2_from_800_to_2500_nm": 28}, "structure": {"cell": {"a": 7.896, "c": 3.949}, "sites": [["La", "4g", 0.1792, 0.6792, 0], ["Pd", "4h", 0.3779, 0.8779, 0.5], ["Te", "2b", 0, 0, 0.5]], "relaxed_in": "r²SCAN+rVV10", "starting_structure": "a calculated one from the Alexandria database"}, "ground_state": {"method": "r²SCAN+rVV10", "program": "dft", "energy_above_hull_meV_per_atom": 99, "magnetic_order": "none"}, "notes_on_the_results": {"notes": ["The free electrons' plasma energy is 3.00 eV (3.1 across c and 2.7 along c). The plasmon is given for light polarised across c, where the crystal conducts best. That polarisation's ε₁ first rises through zero at 0.50 eV, but with an ε₂ of 29 that is too damped to count as a plasmon. The lowest zero that is sharp, or has little loss, is the plasmon at 11.76 eV.", "Up to 8 eV, the mean ε₂ of the transitions between bands has a local peak of 37 at 1.2 eV. For light polarised across c, the ε₂ of the transitions between bands is already over 1 at 0.3 eV, the lowest energy that is looked at, so no onset is given. A clear window, in which it stays under 1 just above the plasmon, is looked for only where the plasmon lies under 5 eV.", "At 633 nm, by axis, ε is −2.2 + 18i across c and 8.7 + 15i along c. Depending on the polarisation, it reflects 54% across c and 43% along c, a contrast of 11 points.", "The absorption of a small sphere of it in water has no strong, clear peak between 0.5 and 5 eV, but rises to 53 μm² per μm³ by 5 eV. The sphere's plasmon needs ε₁ near −3.5 and a small ε₂.", "From 4.23 eV to 4.91 eV, ε₁ is negative for one polarisation and positive for another, and that is the widest of several such stretches. But to count as hyperbolic it has to be larger in size than ε₂ in both, and no such range is 0.05 eV wide. Within that stretch it comes nearest at 4.44 eV, where ε is −1.2 + 11i across c and 1.1 + 10i along c."]}, "run_times": {"this_property": ["r²SCAN+rVV10 single point with independent-particle optics (10 atoms, 252 k-points, 63-point k-mesh for the optics, 213 bands, k·p interpolation between the k-points): 99 s on 4 vCPUs (AMD EPYC)."]}}